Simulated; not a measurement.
{"formula": "MnFeTi(PO4)3", "space_group": "R3c", "property": "effective masses", "method": {"name": "r²SCAN+U without spin–orbit coupling or phonons, as the bare bands' conductivity masses, averaged over each edge's carriers at 300 K", "program": "The DFT code and BoltzTraP2 26.3.1"}, "notes": ["A carrier's mass is the harmonic mean over directions.", "The distance to the next band is the least at one k-point, among the states within 0.1 eV of the edge.", "The moments are held in their order, which a real crystal may have lost at 300 K. Another order, even of nearly the same energy, can halve or double a heavy mass.", "Values are capped at 50 mₑ. A heavier mass is only rough, and the interpolation's noise can make it far too light.", "These masses can depend strongly on the U, and with the same U two codes differed by a quarter in one of our tests. Real carriers in such a crystal may hop as small polarons, which are left out.", "The remaining notes are on the crystal's structure and ground state.", "In our tests on oxides, the gap in r²SCAN with a U missed measured ones by 0.5 eV on average, and was about as often too wide as too narrow.", "r²SCAN+U can choose the wrong magnetic order, or give one to a crystal that really has none."], "caution": "Some of these results are doubtful; see the notes after them.", "structure": {"cell": {"a": 8.572, "c": 20.961}, "sites": [["Mn", "6a", 0, 0, -0.0001], ["Fe", "6a", 0, 0, 0.1431], ["Ti", "6a", 0, 0, 0.3526], ["P", "18b", -0.0013, 0.2929, 0.2468], ["O", "18b", 0.0213, 0.1834, 0.9196], ["O", "18b", 0.1413, 0.4674, 0.8539], ["O", "18b", 0.1454, 0.4766, 0.9737], ["O", "18b", 0.1658, 0.4809, 0.2429]], "relaxed_in": "r²SCAN+U (U = 1.7 eV on Mn, 2.5 eV on Fe and 1.4 eV on Ti)", "starting_structure": "a calculated one from the Materials Project"}, "values": {"electron_mass_mₑ": 45, "electron_masses_by_direction_mₑ": {"in the ab plane": "over 50", "along c": 27}, "electron_density_of_states_mass_mₑ": 14, "effective_density_of_conduction_states_at_300_K_per_cm3": 1.3e+21, "conduction_bottom_at": "Γ", "distance_to_the_next_conduction_band_of_its_spin_eV": 0.06, "hole_mass_mₑ": 4.8, "hole_masses_by_direction_mₑ": {"in the ab plane": 10, "along c": 2.3}, "hole_density_of_states_mass_mₑ": 10, "effective_density_of_valence_states_at_300_K_per_cm3": 8e+20, "valence_top_at": "Γ", "distance_to_the_next_valence_band_of_its_spin_eV": 0.0}, "ground_state": {"method": "r²SCAN+U", "program": "dft", "energy_above_hull_meV_per_atom": 0, "magnetic_order": "antiferromagnetic"}, "notes_on_the_results": {"notes": ["Electrons, whose edge lies at Γ: 68 mₑ in the ab plane and 27.0 along c, with a harmonic mean of 45.0. Their density-of-states mass, with all bands and valleys, is 14.1 mₑ. At the edge's own wavevector, the next band of its spin lies 0.11 eV higher. Among the states within 0.1 eV of the edge, that vertical distance falls to about 0.06 eV.", "Two bands of one spin meet at the valence top."], "on_the_method": {"known_error": "We have no test on magnets or on bands as narrow as its electrons' and holes', whose masses depend strongly on the functional and the U, and whose real carriers often hop as small polarons."}}, "run_times": {"this_property": ["r²SCAN+U single point with band energies, 6 runs (36 atoms, 108 k-points, spin-polarised): from 38 s (bands at 1 k-point) to 4.8 min (bands at 320 k-points) on 16 vCPUs (AMD EPYC), summing to 18 min.", "BoltzTraP2, band interpolation and Boltzmann transport (36 atoms, 26 bands, 437 irreducible k-points): 8 s on 4 vCPUs (AMD EPYC).", "Together these used 4.8 vCPU-hours."]}}